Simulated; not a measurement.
{"formula": "CaBeB14", "space_group": "Imma", "property": "electric field gradients and quadrupole couplings", "method": {"name": "r²SCAN", "program": "dft", "known_error": "In our tests on 74 crystals, 83 quadrupole couplings of various elements lay typically 10% from the measured ones, and within 25% four times in five, though small ones can be far off."}, "notes": ["The gradients are for atoms at rest. Vzz is the tensor's principal value of largest size. A coupling is the size of eQVzz/h, for the isotope's tabulated quadrupole moment Q (Stone, IAEA, INDC(NDS)-0833, 2021). A site's number counts its element's sites in the structure's order."], "caution": "Some of these results are doubtful; see the notes after them.", "structure": {"cell": {"a": 5.749, "b": 10.359, "c": 8.231}, "sites": [["Ca", "4e", 0, 0.25, 0.641], ["Be", "4c", 0.25, 0.25, 0.25], ["B", "8h", 0, 0.0896, 0.1678], ["B", "8h", 0, 0.1554, 0.3647], ["B", "8h", 0, 0.1655, 0.9684], ["B", "16j", 0.1615, 0.0581, 0.8396], ["B", "16j", 0.2463, 0.0806, 0.4529]], "relaxed_in": "r²SCAN", "starting_structure": "a calculated one from the Alexandria database"}, "values": {"sites": {"Ca": {"Vzz_1e21_V_per_m2": 3.67, "asymmetry": 0.42, "isotope": "43Ca", "quadrupole_coupling_size_MHz": 3.62, "highest_NQR_line_MHz": 0.762}, "Be": {"Vzz_1e21_V_per_m2": 0.67, "asymmetry": 0.84, "isotope": "9Be", "quadrupole_coupling_size_MHz": 0.863, "highest_NQR_line_MHz": 0.48}, "B1": {"Vzz_1e21_V_per_m2": -0.84, "asymmetry": 0.52, "Vzz_axis": "towards a neighbouring B", "isotope": "11B", "quadrupole_coupling_size_MHz": 0.823, "highest_NQR_line_MHz": 0.43}, "B2": {"Vzz_1e21_V_per_m2": 0.59, "asymmetry": 0.39, "Vzz_axis": "towards a neighbouring B", "isotope": "11B", "quadrupole_coupling_size_MHz": 0.578, "highest_NQR_line_MHz": 0.296}, "B3": {"Vzz_1e21_V_per_m2": -1.08, "asymmetry": 0.15, "Vzz_axis": "along b (towards a neighbouring B)", "isotope": "11B", "quadrupole_coupling_size_MHz": 1.06, "highest_NQR_line_MHz": 0.534}, "B4": {"Vzz_1e21_V_per_m2": -0.68, "asymmetry": 0.38, "Vzz_axis": "towards a neighbouring B", "isotope": "11B", "quadrupole_coupling_size_MHz": 0.671, "highest_NQR_line_MHz": 0.344}, "B5": {"Vzz_1e21_V_per_m2": -0.86, "asymmetry": 0.58, "Vzz_axis": "towards a neighbouring B", "isotope": "11B", "quadrupole_coupling_size_MHz": 0.848, "highest_NQR_line_MHz": 0.447}}}, "ground_state": {"method": "r²SCAN", "program": "dft", "energy_above_hull_meV_per_atom": 1, "magnetic_order": "none"}, "notes_on_the_results": {"notes": ["By Löwdin's projections, B1's p orbital along the axis of Vzz holds 0.86 electrons, and the two across it 0.75 each on average; B3's p orbital along the axis of Vzz holds 0.91 electrons, and the two across it 0.76 each on average; B5's p orbital along the axis of Vzz holds 0.86 electrons, and the two across it 0.74 each on average. These counts move charge from anions to cations, so they compare only between sites with like neighbours, and to about 0.03 electron. In our tests an imbalance of under 0.2 electron followed the gradient poorly.", "Where the asymmetry is near 1, Vzz's sign and axis say little.", "The remaining notes are on the crystal's structure and ground state.", "At its size, the gap in r²SCAN is typically 20 to 40% too narrow, by our tests, and can be under half the real one."]}, "run_times": {"this_property": ["r²SCAN single point with electric field gradients (32 atoms, 192 k-points): 5 s on 16 vCPUs (Intel Xeon).", "r²SCAN single point (32 atoms, 192 k-points): 11 s on 16 vCPUs (Intel Xeon).", "Together these used 4.3 vCPU-minutes."]}}